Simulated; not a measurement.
{"formula": "SrRh2Zn5", "space_group": "Immm", "property": "orbital make-up of the electronic states", "method": {"name": "r²SCAN, with Löwdin's projections of the states", "program": "our DFT code", "known_error": "In our tests on 61 crystals, our DFT code and VASP agreed within 0.05 eV on a centre and 1 point on a share nine times in ten, but another choice of orbitals often changes a share by 10 to 60% of itself, and typically moves a centre by 0.1 eV, or by 0.3 for an early metal's d and 0.7 for a metal's p."}, "notes": ["Our DFT code projects the states on free atoms' orbitals, made orthogonal by Löwdin's method, and our own script averages over energy, so counts and shares are approximate.", "A shell's centre is the mean energy of the middle 80% of its filled states, over all its element's atoms, and its marks are the means around their 10% and 90% points. Its count includes its share of the bonds, so a formally empty shell has one too.", "In our tests against measurement (in arXiv:1505.05245 and arXiv:2007.11150), r²SCAN put the d states of Zn and Cd 1.6 to 3.2 eV too high.", "Energies are from the Fermi level, and states are counted down to −12 eV, or −17 for Zn 3d. A shell may have gaps between its marks, so its centre is a mean and needn't be a level. Weight in a distant band can pull a mark far out, and the centre too.", "Densities of states are of both spins, and are converged to about 5%, except beside narrow peaks and in dips. Those at the Fermi level are averaged over about 0.1 eV, so beside a steep edge they take in its tail.", "The empty d shell of Sr is projected on for the shares, and not for the counts.", "The d shell of Sr is wide enough to take in part of the neighbours' states, so its weight at the Fermi level can be too high."], "caution": "Some of these results are doubtful; see the notes after them.", "values": {"filled_shells": {"Rh 4d": {"electrons_per_atom": 9.0, "centre_eV": -2.31, "lower_mark_eV": -4.4, "upper_mark_eV": -1.1}, "Zn 3d": {"electrons_per_atom": 10.0, "centre_eV": -7.23, "lower_mark_eV": -7.6, "upper_mark_eV": -6.8}}, "states_at_the_fermi_level_per_eV_per_atom": 0.36, "mean_states_per_eV_per_atom_in_ranges_from_the_fermi_level": {"−1.5 to 0 eV": 0.49, "−0.3 to 0 eV": 0.38, "0 to 0.3 eV": 0.37, "0 to 1.5 eV": 0.44}, "shares_at_the_fermi_level_percent": {"Rh 4d": 26, "Sr 4d": 17, "Zn 3d": 1, "the rest": 55}, "states_at_the_fermi_level_per_eV_per_atom_of_its_element": {"Sr 4d": 0.49, "Rh 4d": 0.38, "Zn 3d": 0.008}}, "structure": {"cell": {"a": 4.094, "b": 7.286, "c": 9.991}, "sites": [["Sr", "2a", 0, 0, 0], ["Rh", "4j", 0.5, 0, 0.258], ["Zn", "2d", 0.5, 0, 0.5], ["Zn", "8l", 0, 0.1814, 0.332]], "relaxed_in": "r²SCAN", "starting_structure": "a calculated one from the Alexandria database"}, "ground_state": {"method": "r²SCAN", "program": "our DFT code", "energy_above_hull_meV_per_atom": 73, "magnetic_order": "none"}, "notes_on_the_results": {"notes": ["Within 1.5 eV of the Fermi level the density of states, per eV and atom and averaged over about 0.1 eV, is highest (0.88) at the lower end of that range. Within 1.5 eV of the Fermi level it is lowest (0.36) at +0.10 eV.", "The rest of the states lies in shells that aren't named, such as most elements' outer s, or in no orbital, as between the atoms. At the Fermi level it is so large that the named shells are a poor description. Most metals' empty p shells aren't projected on, so their neighbours' counts and shares take in part of that weight."]}, "run_times": {"this_property": ["Our DFT code, r²SCAN single point with density of states, 2 runs (8 atoms, 10×10×10 k-mesh, 18×18×18 k-mesh for the density of states): 30 to 50 s each on 16 vCPUs (AMD EPYC).", "Of these, the runs added for the analysis of the shells (methods run: r²SCAN) used 13 vCPU-minutes.", "Of these, the runs added for the analysis of the Fermi level (methods run: r²SCAN) used 8.0 vCPU-minutes.", "A calculation may also rest on runs that weren't added for it."]}}